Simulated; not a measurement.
{"formula": "TlF3", "space_group": "Pnma", "property": "spin–orbit splittings at the band edges", "method": {"name": "r²SCAN with spin–orbit coupling", "program": "our DFT code", "known_error": "In our tests on 11 semiconductors with no atom heavier than tellurium, r²SCAN's split-off energies were typically 5% under the measured ones (in Carrier and Wei, arXiv:cond-mat/0403409), while its gaps are usually too narrow, and its spin splittings have had only one test against measurement (Sakano et al., arXiv:1205.3005)."}, "notes": ["The bands, and so the gap, were made self-consistent with spin–orbit coupling, with no atom moved.", "The crystal has an inversion, which with time reversal keeps every level twofold, so no band's spins are split.", "Coordinates of k are in the reciprocal axes of the conventional cell.", "The remaining notes are on the crystal's structure and ground state.", "The gap of a halide in r²SCAN is typically 25 to 35% too narrow, by our tests."], "caution": "The crystal's structure or ground state is in some doubt; see the notes after the results.", "structure": {"cell": {"a": 5.908, "b": 7.023, "c": 4.828}, "sites": [["Tl", "4c", 0.1296, 0.25, 0.04], ["F", "4c", 0.464, 0.25, 0.8682], ["F", "8d", 0.1627, 0.5675, 0.8405]], "relaxed_in": "r²SCAN", "starting_structure": "a measured one from the Crystallography Open Database"}, "values": {"r²SCAN_gap_without_the_coupling_eV": 1.98, "r²SCAN_gap_with_the_coupling_eV": 2.0, "valence_top_at": "near k = (0.38, 0, 0.29)", "conduction_bottom_at": "Γ", "valence_spin_splitting_meV": 0, "valence_spin_splitting_coefficient_α_eV_Å": 0, "conduction_spin_splitting_meV": 0, "conduction_spin_splitting_coefficient_α_eV_Å": 0}, "ground_state": {"method": "r²SCAN", "program": "our DFT code", "energy_above_hull_meV_per_atom": 0, "magnetic_order": "none"}, "notes_on_the_results": {"notes": ["Without the coupling, neither edge is a threefold level that lies clear of the other bands, so no split-off energy is given.", "The remaining notes are on the crystal's structure and ground state.", "Only estimates put some other structures of this formula higher, so one may still be lower. They rest partly on a stored DFT result in VASP's r²SCAN, shifted by a fit to the scale of our DFT code's r²SCAN, and partly on a structure that a learned potential relaxed, and DFT didn't."]}, "run_times": {"this_property": ["Our DFT code, r²SCAN+SOC single point with band energies (16 atoms, 48 k-points, with a search for the band edges over many further k-points): 11 s on 16 vCPUs (AMD EPYC)."]}}